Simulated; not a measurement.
{"property": "hyperfine couplings of a paramagnetic defect, as ESR and ENDOR would see them", "host": "wurtzite AlN", "formula": "AlN", "defect": "Ca on a site of Al next to Zr on a site of Al", "symbol": "Ca_Al–Zr_Al", "charge": 1, "spin_S": "1/2", "method": "Every coupling is calculated by DFT, and not measured, in the plane-wave PAW program VASP 6.6.1 (a patched build), with the tensors as in Szász, Hornos, Marsman and Gali (Phys. Rev. B 88, 075202). Each is under its method's name: the screened hybrid HSE06; DD-PBE0, an unscreened hybrid with a share of 1/ε∞ = 0.236 of exact exchange (with ε∞ from r²SCAN in our DFT code); the meta-GGA r²SCAN; or the GGA PBEsol. With less exact exchange a trapped carrier tends to spread further. The cell has 160 sites, on r²SCAN's lattice from our DFT code, with the Γ point alone, a cutoff of 400 eV and the PAW files Al_GW, Ca_sv_GW, N and Zr_sv_GW. The starting structure and the spin came from an earlier search over sites, shapes and spins, in r²SCAN and HSE06 in our DFT code. HSE06 relaxed it at that spin, aiming at forces under 0.05 eV/Å. Each method was then made self-consistent at that one structure and spin, from HSE06's orbitals. To show the one k-point's error, which is probably smaller in the hybrids, PBEsol was also run on a 2×2×2 Monkhorst–Pack mesh. The contact term includes VASP's perturbative term for the core's polarisation at N, which VASP finds with a GGA's potential in every method. It leaves out the frozen core's polarisation at Al, Ca and Zr. The calculation is scalar-relativistic, with no spin–orbit coupling, and so has no g shift and no orbital term. It has no vibrations either. Nuclear spins, moments and abundances are from EasySpin's table, after Stone (IAEA INDC(NDS)-0658 and 0650).", "lab_check": "For nuclei other than transition-metal guests' own, the method passed its check against 73 measured couplings of 45 centres: HSE06's median error in a coupling's size was 7%, with 65 within 30%. DD-PBE0's was 7%, r²SCAN's 10% and PBEsol's 19%. HSE06's median error in 16 measured quadrupole couplings' sizes was 8%, and 58 of 71 centres had the point group of their source's model. Signs weren't checked, and many of the measured values were read from abstracts or from others' tables. Another 8 measured centres have no finished calculation.", "known_error": "In tests in HSE06 on a few centres, the largest coupling of the atom with the most spin changed by up to 7% in a cell twice as large (5 centres, in SiC, AlN, Si₃N₄ and HfO₂), by up to 3% with a higher cutoff and finer grids (9 centres), and by under 1% when relaxed further (10). In the first two of those tests, weaker couplings changed by up to 11% and 6%. All of those were at the Γ point. For five more centres in smaller cells of InGaZnO₄, In₂O₃ and ZnO, three of them at a mean-value point, the higher cutoff and finer grids changed none by over 4%. In narrower gaps the spin reaches further, and the errors are larger: for Se⁺ in Si, in PBEsol, 512 sites on a mesh changed the nearest Si's coupling by about 20%, and a weaker one by over a factor of two. Each PAW file was tested on a few small radicals or free ions, against all-electron X2C in PySCF in the same functional, with the coupling's operator by our own code. Each isotope below has VASP's error in a for the worst test with s-like spin, and for the worst with pure p or d spin, whose a comes from polarisation alone, where there was such a test. Those errors are percentages of the all-electron HSE06 value, and a positive one lies on the side away from zero. With p or d spin, much of r²SCAN's and PBEsol's difference from HSE06 in a is this error in the core's treatment, so b and the atoms' spins compare the functionals more fairly. The field gradients weren't tested in that way. Quadrupole couplings of B, Zn, Ga, Ge and In may be somewhat off. Searching 61 defects again, with three times the random moves, found a lower state at 7 of their 183 stable charges (4%).", "definitions": "Couplings are for H = S·A·I, with the state's whole spin S, and include the sign of the isotope's magnetic moment. The isotropic part a is the contact term. The axial part b is half of the dipolar principal value of largest size, so an axial tensor has a + 2b along its axis and a − b across it. At g = 2, 28.0 MHz splits a line by 1 mT. Vzz is the electric field gradient's principal value of largest size, and η is |Vxx − Vyy|/|Vzz|. In the methods other than HSE06, b and Vzz are from the principal values whose axes lie nearest to HSE06's. An atom's spin is the net spin, in electrons, of all the space that is nearer to it than to any other atom, so a vacancy's is shared among its neighbours. The parts by angular momentum are those within its PAW sphere, which misses much of a diffuse orbital and can take in some of a neighbour's. Places are in Å from the defect's middle. They and the axes are in the Cartesian frame of the primitive cell below. A small v is a vacancy.", "notes": ["The quadrupole coupling of Al may be somewhat too small, through its PAW file.", "A small a of Zr is rough, and wasn't used in finding the point group. The couplings were calculated with VASP's fine grid doubled. "], "structure_in_HSE06": {"in_words": "One Ca lies on a 4-fold site of Al, with 5 N at 2.16 to 2.76 Å. One Zr lies on a 4-fold site of Al, with 4 N at 1.99 to 2.07 Å. Those two atoms are 3.27 Å apart.", "atoms_as_element_x_y_z_spin": ["Ca -0.86 0.46 -1.31 0.05", "Zr 0.86 -0.46 1.31 0.00", "N -0.83 0.51 0.95 0.00", "N 2.55 0.54 0.74 0.00", "N 0.84 -2.43 0.74 0.00", "N 0.85 -0.45 3.38 0.00", "N -0.71 2.56 -1.78 0.02", "N -2.66 -0.68 -1.84 0.75", "N 1.05 -0.57 -1.66 0.01"]}, "spin_on_all_atoms_by_element": {"HSE06": {"Al": -0.01, "Ca": 0.05, "N": 0.96, "Zr": 0.0}, "DD-PBE0": {"Al": 0.0, "Ca": 0.05, "N": 0.95, "Zr": 0.0}, "r²SCAN": {"Al": -0.01, "Ca": 0.05, "N": 0.96, "Zr": 0.0}, "PBEsol": {"Al": 0.02, "Ca": 0.05, "N": 0.94, "Zr": 0.0}, "PBEsol on the mesh": {"Al": 0.02, "Ca": 0.05, "N": 0.94, "Zr": 0.0}}, "isotopes": {"⁴³Ca": {"I": "7/2", "γ/2π_MHz/T": -2.869, "Q_barn": -0.0408, "natural_abundance_percent": 0.135, "tests_on_radicals": {"with s-like spin": {"all_electron_a_in_HSE06_MHz": -299, "VASP's_error_percent": {"HSE06": 2, "r²SCAN": 3, "PBEsol": 3}}, "VASP's_error_in_b_in_HSE06_percent": -3}}, "⁹¹Zr": {"I": "5/2", "γ/2π_MHz/T": -3.975, "Q_barn": -0.176, "natural_abundance_percent": 11.22, "tests_on_radicals": {"with pure d spin": {"all_electron_a_in_HSE06_MHz": 241, "VASP's_error_percent": {"HSE06": 16, "r²SCAN": 58}}, "with s-like spin": {"all_electron_a_in_HSE06_MHz": -255, "VASP's_error_percent": {"HSE06": -12, "r²SCAN": -9, "PBEsol": -10}}, "VASP's_error_in_b_in_HSE06_percent": 0}}, "¹⁴N": {"I": "1", "γ/2π_MHz/T": 3.078, "Q_barn": 0.02044, "natural_abundance_percent": 99.632, "tests_on_radicals": {"with s-like spin": {"all_electron_a_in_HSE06_MHz": 127, "VASP's_error_percent": {"HSE06": 2, "r²SCAN": 13, "PBEsol": 5}}, "with pure p spin": {"all_electron_a_in_HSE06_MHz": 26.2, "VASP's_error_percent": {"HSE06": 6, "r²SCAN": 67, "PBEsol": 22}}, "VASP's_error_in_b_in_HSE06_percent": 3}}, "²⁷Al": {"I": "5/2", "γ/2π_MHz/T": 11.103, "Q_barn": 0.1466, "natural_abundance_percent": 100.0, "tests_on_radicals": {"with s-like spin": {"all_electron_a_in_HSE06_MHz": 640, "VASP's_error_percent": {"HSE06": -1, "r²SCAN": -5, "PBEsol": 0}}, "with pure p spin": {"all_electron_a_in_HSE06_MHz": -118, "VASP's_error_percent": {"HSE06": 4, "r²SCAN": 11, "PBEsol": -4}}, "VASP's_error_in_b_in_HSE06_percent": 0}}}, "about_the_shells": "No symmetry was imposed on the runs. The approximate point group has those of the crystal's operations that keep the nearby atoms within 0.07 Å (0.2 Å in a flexible network, if its bonds match), and the main spins and their couplings within 15%, in HSE06 or on a mesh if one was run. Spins and tensors are averaged over it, since the supercell and its k-point often have less symmetry than the defect. Where they split like nuclei by more than that, the group found is too low. A shell is the nuclei of one element that lie about as far from the defect's middle and whose principal values match within about 5% of the largest, by symmetry or by chance. Its values are their mean, and its place, neighbours and axis are those of one of them. Only the defect's own atoms, those with the most spin and the most strongly coupled are given, and none that lies nearly as close to the defect's image in the next cell. The values are for one frozen structure, whose spin can be gathered on fewer atoms than ESR finds. A real centre that hops or tunnels between like distortions shows their average, and one on another of the host's sites may differ.", "approximate_point_group": "C1", "shells": [{"nucleus": "⁴³Ca", "count": 1, "role": "the defect's own", "place_Å": "-0.86 0.46 -1.31", "from_the_nearest_atom_with_the_most_spin_Å": 2.19, "neighbours": "5 N at 2.16 to 2.76 Å", "spin_on_each_atom": {"HSE06": 0.048, "DD-PBE0": 0.048, "r²SCAN": 0.046, "PBEsol": 0.046, "PBEsol on the mesh": 0.046}, "spin_in_its_sphere_in_HSE06": {"s": 0.005, "p": 0.015, "d": 0.031}, "isotropic_a_MHz": {"HSE06": -18.2, "DD-PBE0": -17.8, "PBEsol": 2.92, "PBEsol on the mesh": -0.5}, "axial_b_MHz": {"HSE06": -8.92, "DD-PBE0": -8.93, "r²SCAN": -9.16, "PBEsol": -9.34, "PBEsol on the mesh": -9.01}, "principal_values_in_HSE06_MHz": [-36.0, -9.39, -9.21], "axis_of_b_in_HSE06": "0.82 0.55 0.16", "quadrupole_coupling_eQVzz/h_MHz": {"HSE06": 2.97, "DD-PBE0": 2.98, "r²SCAN": 2.72, "PBEsol": 2.74, "PBEsol on the mesh": 2.48}, "η_in_HSE06": 0.92}, {"nucleus": "⁹¹Zr", "count": 1, "role": "the defect's own", "place_Å": "0.86 -0.46 1.31", "from_the_nearest_atom_with_the_most_spin_Å": 4.73, "neighbours": "4 N at 1.99 to 2.07 Å", "spin_on_each_atom": {"HSE06": 0.0, "DD-PBE0": 0.0, "r²SCAN": 0.0, "PBEsol": 0.0, "PBEsol on the mesh": 0.0}, "isotropic_a_MHz": {"HSE06": 0.06, "DD-PBE0": 0.08, "r²SCAN": 0.06, "PBEsol": -0.06, "PBEsol on the mesh": -0.05}, "axial_b_MHz": {"HSE06": -0.06, "DD-PBE0": -0.06, "r²SCAN": -0.06, "PBEsol": -0.06, "PBEsol on the mesh": -0.06}, "principal_values_in_HSE06_MHz": [0.17, 0.07, -0.06], "quadrupole_coupling_eQVzz/h_MHz": {"HSE06": -25.6, "DD-PBE0": -25.6, "r²SCAN": -25.4, "PBEsol": -25.1, "PBEsol on the mesh": -25.1}, "η_in_HSE06": 0.35}, {"nucleus": "¹⁴N", "count": 1, "role": "the one with the most spin in HSE06", "place_Å": "-2.66 -0.68 -1.84", "neighbours": "3 Al at 1.90 to 1.94 Å and 1 Ca at 2.19 Å", "spin_on_each_atom": {"HSE06": 0.748, "DD-PBE0": 0.744, "r²SCAN": 0.681, "PBEsol": 0.539, "PBEsol on the mesh": 0.535}, "spin_in_its_sphere_in_HSE06": {"s": 0.018, "p": 0.493}, "isotropic_a_MHz": {"HSE06": 24.7, "DD-PBE0": 24.0, "r²SCAN": 42.8, "PBEsol": 16.0, "PBEsol on the mesh": 15.6}, "core's_part_of_a_in_HSE06_MHz": -35.5, "axial_b_MHz": {"HSE06": 35.7, "DD-PBE0": 35.6, "r²SCAN": 33.3, "PBEsol": 25.5, "PBEsol on the mesh": 25.3}, "principal_values_in_HSE06_MHz": [96.1, -11.1, -11.0], "axis_of_b_in_HSE06": "0.84 0.45 0.30", "quadrupole_coupling_eQVzz/h_MHz": {"HSE06": 4.99, "DD-PBE0": 4.97, "r²SCAN": 4.42, "PBEsol": 3.16, "PBEsol on the mesh": 3.12}, "η_in_HSE06": 0.02}, {"nucleus": "²⁷Al", "count": 1, "place_Å": "-3.95 0.49 -1.07", "from_the_nearest_atom_with_the_most_spin_Å": 1.9, "neighbours": "4 N at 1.85 to 1.90 Å", "spin_on_each_atom": {"HSE06": -0.005, "DD-PBE0": -0.005, "r²SCAN": -0.006, "PBEsol": -0.002, "PBEsol on the mesh": -0.001}, "spin_in_its_sphere_in_HSE06": {"s": -0.003, "p": -0.006, "d": 0.003}, "isotropic_a_MHz": {"HSE06": -28.5, "DD-PBE0": -28.4, "r²SCAN": -26.5, "PBEsol": -20.0, "PBEsol on the mesh": -19.8}, "axial_b_MHz": {"HSE06": 0.83, "DD-PBE0": 0.83, "r²SCAN": 0.54, "PBEsol": 0.44, "PBEsol on the mesh": 0.45}, "principal_values_in_HSE06_MHz": [-29.7, -29.0, -26.8], "axis_of_b_in_HSE06": "0.69 -0.62 -0.38", "quadrupole_coupling_eQVzz/h_MHz": {"HSE06": 6.64, "DD-PBE0": 6.63, "r²SCAN": 5.88, "PBEsol": 5.21, "PBEsol on the mesh": 5.2}, "η_in_HSE06": 0.75}, {"nucleus": "²⁷Al", "count": 1, "place_Å": "-2.31 -2.38 -1.08", "from_the_nearest_atom_with_the_most_spin_Å": 1.9, "neighbours": "4 N at 1.85 to 1.90 Å", "spin_on_each_atom": {"HSE06": -0.004, "DD-PBE0": -0.004, "r²SCAN": -0.006, "PBEsol": -0.002, "PBEsol on the mesh": -0.002}, "spin_in_its_sphere_in_HSE06": {"s": -0.003, "p": -0.006, "d": 0.003}, "isotropic_a_MHz": {"HSE06": -27.2, "DD-PBE0": -27.1, "r²SCAN": -25.5, "PBEsol": -18.7, "PBEsol on the mesh": -18.4}, "axial_b_MHz": {"HSE06": 0.78, "DD-PBE0": 0.78, "r²SCAN": 0.49, "PBEsol": 0.46, "PBEsol on the mesh": 0.45}, "principal_values_in_HSE06_MHz": [-28.4, -27.6, -25.7], "axis_of_b_in_HSE06": "-0.25 0.88 -0.41", "quadrupole_coupling_eQVzz/h_MHz": {"HSE06": 5.95, "DD-PBE0": 5.93, "r²SCAN": 5.24, "PBEsol": 4.61, "PBEsol on the mesh": 4.56}, "η_in_HSE06": 0.89}, {"nucleus": "²⁷Al", "count": 1, "place_Å": "-2.34 -0.49 -3.75", "from_the_nearest_atom_with_the_most_spin_Å": 1.94, "neighbours": "4 N at 1.86 to 1.94 Å", "spin_on_each_atom": {"HSE06": -0.001, "DD-PBE0": -0.001, "r²SCAN": -0.002, "PBEsol": 0.002, "PBEsol on the mesh": 0.002}, "spin_in_its_sphere_in_HSE06": {"s": -0.002, "p": -0.005, "d": 0.003}, "isotropic_a_MHz": {"HSE06": -20.6, "DD-PBE0": -20.4, "r²SCAN": -20.0, "PBEsol": -14.6, "PBEsol on the mesh": -14.5}, "axial_b_MHz": {"HSE06": 0.89, "DD-PBE0": 0.89, "r²SCAN": 0.66, "PBEsol": 0.61, "PBEsol on the mesh": 0.62}, "principal_values_in_HSE06_MHz": [-21.9, -21.0, -18.8], "axis_of_b_in_HSE06": "-0.37 -0.22 0.90", "quadrupole_coupling_eQVzz/h_MHz": {"HSE06": 9.66, "DD-PBE0": 9.64, "r²SCAN": 8.9, "PBEsol": 8.13, "PBEsol on the mesh": 8.09}, "η_in_HSE06": 0.39}, {"nucleus": "¹⁴N", "count": 1, "place_Å": "-5.41 -0.46 -1.71", "from_the_nearest_atom_with_the_most_spin_Å": 2.76, "neighbours": "4 Al at 1.85 to 1.90 Å", "spin_on_each_atom": {"HSE06": 0.066, "DD-PBE0": 0.067, "r²SCAN": 0.072, "PBEsol": 0.08, "PBEsol on the mesh": 0.078}, "spin_in_its_sphere_in_HSE06": {"s": 0.003, "p": 0.05}, "isotropic_a_MHz": {"HSE06": 4.4, "DD-PBE0": 4.3, "r²SCAN": 5.58, "PBEsol": 2.4, "PBEsol on the mesh": 2.72}, "core's_part_of_a_in_HSE06_MHz": -3.67, "axial_b_MHz": {"HSE06": 3.82, "DD-PBE0": 3.86, "r²SCAN": 4.15, "PBEsol": 4.28, "PBEsol on the mesh": 4.16}, "principal_values_in_HSE06_MHz": [12.0, 0.59, 0.58], "axis_of_b_in_HSE06": "1.00 -0.07 -0.06", "quadrupole_coupling_eQVzz/h_MHz": {"HSE06": -0.07, "DD-PBE0": -0.07, "r²SCAN": -0.09, "PBEsol": -0.1, "PBEsol on the mesh": -0.08}}, {"nucleus": "¹⁴N", "count": 1, "place_Å": "-3.86 -3.18 -1.70", "from_the_nearest_atom_with_the_most_spin_Å": 2.78, "neighbours": "4 Al at 1.85 to 1.91 Å", "spin_on_each_atom": {"HSE06": 0.053, "DD-PBE0": 0.053, "r²SCAN": 0.057, "PBEsol": 0.06, "PBEsol on the mesh": 0.057}, "spin_in_its_sphere_in_HSE06": {"s": 0.002, "p": 0.04}, "isotropic_a_MHz": {"HSE06": 3.43, "DD-PBE0": 3.34, "r²SCAN": 4.25, "PBEsol": 1.72, "PBEsol on the mesh": 1.83}, "core's_part_of_a_in_HSE06_MHz": -2.92, "axial_b_MHz": {"HSE06": 3.08, "DD-PBE0": 3.09, "r²SCAN": 3.31, "PBEsol": 3.24, "PBEsol on the mesh": 3.02}, "principal_values_in_HSE06_MHz": [9.6, 0.35, 0.34], "axis_of_b_in_HSE06": "0.43 0.90 -0.06", "quadrupole_coupling_eQVzz/h_MHz": {"HSE06": 0.1, "DD-PBE0": 0.1, "r²SCAN": 0.09, "PBEsol": 0.08, "PBEsol on the mesh": 0.07}}], "agreement_between_methods": {"about": "Each is against HSE06. The overlap is 1 − Σ|s − s′|/Σ(|s| + |s′|) over all atoms, and is 1 where their spins are the same. The counts and the mean are over the shells above that have a principal value of 5 MHz or more in HSE06, and the mean is of the changes' sizes, in the principal value whose axis lies nearest to that of HSE06's largest. DD-PBE0 has nearly HSE06's share of exact exchange in this host, so their agreement is little test.", "DD-PBE0": {"overlap_of_the_atoms'_spins": 1.0, "shells_with_the_same_sign_of_a": "7 of 7", "same_strongest_shell": true, "mean_change_in_the_largest_principal_value_percent": 1}, "r²SCAN": {"overlap_of_the_atoms'_spins": 0.93, "shells_with_the_same_sign_of_a": "7 of 7", "same_strongest_shell": true, "mean_change_in_the_largest_principal_value_percent": 12}, "PBEsol": {"overlap_of_the_atoms'_spins": 0.79, "shells_with_the_same_sign_of_a": "6 of 7", "same_strongest_shell": true, "mean_change_in_the_largest_principal_value_percent": 29}}, "host_crystal": {"space_group": "P6_3mc", "primitive_cell_Å": ["3.1071 0.0000 0.0000", "-1.5536 2.6908 0.0000", "0.0000 0.0000 4.9789"], "supercell_matrix": [[-4, 0, 0], [1, -2, 2], [2, 5, 0]], "nearest_image_Å": 12.4}, "run_times": ["a rough start in PBEsol or PBEsol+U, an HSE06 relaxation, and the couplings in HSE06 and then in the three other methods, and in PBEsol on a mesh, in VASP (160 atoms): 5,260 s on 16 vCPUs (AMD EPYC)."]}